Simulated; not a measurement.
{"step": "HF* → F* + H*", "face": "Co(0001)", "about": "Part of a network of reactions for the thermal atomic layer deposition of Co on itself. The slab was cut from the crystal at rev-vdW-DF2's lattice (a = 2.478, c = 4.003 Å), and is 6.0 Å thick, with its lowest 50% of atoms held. It's a magnet in rev-vdW-DF2, with up to 1.7 μB on an atom, and the learned potentials that proposed its structures take no spin. In rev-vdW-DF2's tests of this slab with Cl, CO and an adatom, a finer k-mesh than the energies' moved an energy of adsorption by up to 0.02 eV (1.2%), a wider cell (where the site was the same) by 0.01 eV (0.7%), and more held layers by 0.02 eV (0.9%), where the percentages are of those energies' mean size. r²SCAN+rVV10 makes the clean slab a stronger magnet than rev-vdW-DF2 does (1.80 μB an atom against 1.67), and can stand apart on it: counted from CH₄ and H₂, it puts a C atom 0.67 eV higher, against at most 0.13 on the pure metals without spin.", "method": "Plane-wave PAW DFT in our DFT code. rev-vdW-DF2 made the structures and vibrations, from starts that learned potentials proposed, and r²SCAN+rVV10, optB88-vdW and RPBE are single points on those structures. optB88-vdW is close kin to rev-vdW-DF2, so their agreement shows little, and RPBE has no dispersion, so it binds large fragments too weakly. A star marks what is adsorbed. Each fragment is alone in its cell on a clean face, where a film that grows is crowded and rough. Energies are electronic, with no zero-point energy unless they say so. The slab is Co64, with its lowest 32 atoms held, in a cell of 0.85 nm² by 22.5 Å, with a dipole correction. Its k-mesh is 2×2 shifted for structures and 3×3 shifted for energies, which are extrapolated from a Gaussian smearing of 0.2 eV. Each energy had a search for lower electronic states. rev-vdW-DF2's also tested for a magnet, and the other methods have spin only where it found one. Wavenumbers are with the slab held still, so by the reduced mass the stretch of a bond to one of its atoms is too low, by up to about half where that atom is much the lighter. Reactants and products are each at their lowest found, and apart, from runs that aren't among those timed here. Free molecules and solids were relaxed in rev-vdW-DF2 too, in cells and meshes of their own, and each method has one cutoff for them and the slab. Atoms count as bonded within 1.22 times the sum of their covalent radii plus 0.1 Å, and hollows of different stacking aren't told apart.", "search": "The learned potential PET-MAD began 18 scans and 40 guesses with the bonds half made, and refined the lowest, which it also tried at 24 other places. Another learned potential climbed from 32 copies of the lowest tops. DFT tried 2 of the lowest paths, and a lower one may exist. Moves between sites and conformers are taken to be faster than the step. One calculator jumped between all these structures, which is the likely cause of any warning on its trajectory's energy.", "known_errors": ["Against 15 barriers of small molecules on Ru, Rh, Ir and NiAl, derived from measurements (three are those of functionals that match molecular beams, one of them RPBE), the mean absolute error was 0.41 eV (46% of the mean size) in rev-vdW-DF2, 0.50 (55%) in r²SCAN+rVV10, 0.35 (39%) in optB88-vdW and 0.16 (18%) in RPBE. On average rev-vdW-DF2 put the 7 from the gas 0.56 eV (77%) too low, the 5 splittings on the surface 0.29 eV (31%) too low and the 3 recombinations 0.28 eV (22%) too high. In rev-vdW-DF2, 29 differences between them of over 0.2 eV (0.87 on average) were 58% off, and 86% had the right sign. So rev-vdW-DF2 missed our pass mark (0.2 eV and 25%, with differences under 50% off and 85% right in sign). RPBE met it. Trends between faces are barely tested. No measured case had a halogen, a precursor or a large ligand, or was on Mo or a silicide.", "A random 162 steps were searched again on PET-MAD alone, about three times as hard and from another seed. In rev-vdW-DF2 its top was over 0.1 eV lower (about 14% of a typical barrier) in 24, and that much higher in 11. Only 10 of the lower ones were converged saddles that lead to the products, and those were at most 0.5 eV lower.", "As a test of the program alone, VASP made r²SCAN+rVV10 single points on the same structures for 1099 steps of smaller fragments without spin. Its barriers differed from our DFT code's by a mean 0.004 eV (0.6% of their mean size), and by at most 0.03."], "outcome": "The top is a saddle that was converged on DFT's forces, with a negative curvature along its mode. DFT relaxations from its two sides gave the structures before and after it. Those could stop at 0.05 eV/Å, so either may be a shelf and no true minimum.", "top_above_the_reactants_eV": {"rev-vdW-DF2": 0.47, "r²SCAN+rVV10": 0.47, "optB88-vdW": 0.49, "RPBE": 0.73, "range": "0.26 eV, 48% of their mean size (0.02 eV without RPBE)"}, "top_above_the_free_molecule_eV": {"rev-vdW-DF2": 0.3, "r²SCAN+rVV10": 0.25, "optB88-vdW": 0.29, "RPBE": 0.68, "range": "0.43 eV, 113% of their mean size (0.05 eV without RPBE)", "signs": "agree"}, "reaction_energy_eV": {"rev-vdW-DF2": -0.89, "r²SCAN+rVV10": -1.33, "optB88-vdW": -0.9, "RPBE": -0.53, "range": "0.80 eV, 88% of their mean size (0.44 eV without RPBE)", "signs": "agree"}, "rates": {"about": "By transition-state theory, at kT/h over the highest in free energy of the top and the two sides, with no tunnelling, diffusion or count of equivalent paths. Where two fragments meet, a constant is per site, and is to be multiplied by both coverages. The adsorbate's atoms vibrate harmonically on a rigid slab, with imaginary modes and those under 50 cm⁻¹ raised to that, which understates the entropy of what is loosely bound.", "°C": [200, 300, 400], "forward": {"rev-vdW-DF2_zero_point_change_to_the_top_eV": -0.14, "rev-vdW-DF2_prefactor_over_the_top_at_300_°C_per_s": "3.6e+11", "log10_rate_constant_per_s": {"rev-vdW-DF2": [8.1, 8.7, 9.1], "r²SCAN+rVV10": [8.1, 8.7, 9.1], "optB88-vdW": [7.9, 8.5, 8.9], "RPBE": [5.2, 6.3, 7.1], "range": [2.9, 2.4, 2.0], "range_without_RPBE": [0.2, 0.2, 0.2]}}, "backward": {"rev-vdW-DF2_zero_point_change_to_the_top_eV": -0.1, "rev-vdW-DF2_prefactor_over_the_top_at_300_°C_per_s": "4.1e+13", "log10_rate_constant_per_s": {"rev-vdW-DF2": [0.1, 2.5, 4.2], "r²SCAN+rVV10": [-4.6, -1.3, 1.0], "optB88-vdW": [-0.2, 2.3, 4.0], "RPBE": [1.1, 3.4, 5.0], "range": [5.7, 4.7, 4.0], "range_without_RPBE": [4.7, 3.8, 3.2]}}, "from_the_gas": {"about": "Of an ideal gas that is trapped at every collision, and then either leaves or takes this step, on 15 sites a nm².", "collisions_per_site_and_s_at_10_Pa": [18000.0, 16000.0, 15000.0], "log10_chance_per_collision": {"rev-vdW-DF2": [-3.8, -3.4, -3.1], "r²SCAN+rVV10": [-3.4, -3.0, -2.8], "optB88-vdW": [-3.8, -3.4, -3.1], "RPBE": [-7.9, -6.8, -6.0], "range": [4.5, 3.8, 3.2], "range_without_RPBE": [0.4, 0.4, 0.3]}}}, "in_rev-vdW-DF2": {"apart": {"HF*": "no bond to the slab", "F*": "F to 3 Co", "H*": "H to 3 Co"}, "along_the_path": {"before": {"eV_against_the_top_on_the_structures_mesh": -0.46, "parting_F1–H2_Å": 0.95, "bonded": "no bond to the slab"}, "top": {"eV_against_the_top_on_the_structures_mesh": 0.0, "parting_F1–H2_Å": 1.33, "bonded": "F to 1 Co"}, "after": {"eV_against_the_top_on_the_structures_mesh": -1.25, "parting_F1–H2_Å": 3.04, "bonded": "F to 3 Co; H to 3 Co"}}, "at_the_top": {"bonds_to_the_slab_Å": {"F1–Co(s)": [2.02]}, "bader_charge_e": -0.51, "bader_charges_e": {"F1": -0.63, "H2": 0.12}, "work_function_eV": {"clean": 5.21, "with_it": 5.6}, "d_band_centre_of_the_bonded_atoms_when_clean_eV": -1.39, "moment_of_the_cell_μB": {"clean": 106.89, "with_it": 106.68}, "largest_move_of_a_slab_atom_Å": 0.09, "wavenumbers_cm-1": "990i 68 126 354 571 809", "structure_Å": "F1 0.00 0.00 2.03; H2 -0.92 0.53 1.23; Co(s) 0.45 -0.26 0.08"}}, "notes": ["No barrier was sought between the gas and its adsorbed state."], "run_times": ["a search for a fragment's poses with the learned potential PET-MAD (66 atoms): 105 s on 16 vCPUs (AMD EPYC).", "a search for a step's saddles with the learned potential PET-MAD (66 atoms): 616 s on 16 vCPUs (AMD EPYC).", "rev-vdW-DF2 search for a saddle and its ends in our DFT code, with the learned potential PET-MAD choosing the steps (66 atoms): 970 s on 16 vCPUs (AMD EPYC).", "rev-vdW-DF2 relaxation of a slab in our DFT code (64 atoms): 82 s on 16 vCPUs (Intel Xeon).", "rev-vdW-DF2 single point on a slab in our DFT code, with a search for lower electronic states, 3 runs (64 to 66 atoms): 138 to 459 s each on 16 vCPUs (Intel Xeon).", "r²SCAN+rVV10 single point on a slab in our DFT code, with a search for lower electronic states, 2 runs (64 to 66 atoms): 241 to 745 s each on 16 vCPUs (AMD EPYC, Intel Xeon).", "optB88-vdW single point on a slab in our DFT code, with a search for lower electronic states, 2 runs (64 to 66 atoms): 277 to 291 s each on 16 vCPUs (Intel Xeon).", "RPBE single point on a slab in our DFT code, with a search for lower electronic states, 2 runs (64 to 66 atoms): 124 to 265 s each on 16 vCPUs (AMD EPYC, Intel Xeon).", "searches for saddles and their ends with a learned potential, and not DFT (66 atoms): 16 s on one shared H100.", "rev-vdW-DF2 force constants of an adsorbate by finite differences in our DFT code (66 atoms): 602 s on 16 vCPUs (Intel Xeon)."]}